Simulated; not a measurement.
{"material": "amorphous SiO₂/largely crystalline HfO₂ with an oxide layer of 50% Ce and 50% Cs, at 3.6×10¹⁴ cations/cm²", "family": "thinner and thicker dipole layers between amorphous silica and largely crystalline hafnia", "design": {"dopant": "Ce", "codopant": "Cs", "share": 50, "cations": 4}, "added_cations_1e14_per_cm2": {"Ce": 1.81, "Cs": 1.81}, "method": "Learned potentials made this structure. NEP89 quenched the two films, and PET-MAD relaxed them, and then, with every mass set to 25 u, melted the middle of the stack at 5000 K, held it at 3200 K for 4.5 ps, cooled it to 1400 K in 9 ps and then to 100 K, and relaxed it. r²SCAN at 500 eV (PAW, Γ point, dipole correction) then relaxed it for up to 12 steps, towards 0.12 eV/Å. Atoms tagged 0 stayed where the potentials put them, and those tagged 2 moved as one body. The undoped stacks' and crystalline oxides' values were calculated beforehand in the DFT code, with the same PAW files. A threshold shift is the vacuum step of a blank, which is the same stack with a layer of HfO₂, less this stack's. The blank's layer has as many cations as this one. What HSE06 adds to the blank is taken from a blank with eight. No cell was tested for whether bonds still join the silica to the hafnia.", "check_against_measurements": "At this dose the method failed its check. With La, Al and Y, mean shifts from the blank were 0.165 V off, where predicting no shift gives 0.166, though the three came out in the measured order. From the stack with no layer, which wasn't the check's zero, they were 0.05 V off. The measured values were interpolated or scaled from other doses, and the other elements and quantities are unchecked at this one. No measured shift was compared for Ce. No measured shift was compared for Cs.", "limits": "There is no silicon channel, gate metal or fixed charge, and the layer was put at the interface by hand. The potentials have no explicit long-range electrostatics. PET-MAD's energies favour large dipoles more than r²SCAN's do, so it probably exaggerates differences between layers. The slab's free faces can set its gap. The melt's height is fixed by an assumed volume for each oxide, which the added thickness mostly repeats.", "note": "This is one small glass. Its step scatters from glass to glass by 0.6 to 1.2 V, depending on the layer, so only the mean of many is a prediction. A state's shares are as the DFT code divides it among the atoms, and another division would give other shares.", "zero_of_the_shifts": "The blank only adds HfO₂ to HfO₂, which should shift nothing, yet its vacuum step lies 0.21 ± 0.05 V from that of the stack with no layer, for an unknown cause. So the zero of these shifts is unsure by about that much, and those from the blank were mostly more negative than the measured ones.", "threshold_shift_of_all_cells_V": {"mean": -0.886, "standard_error": 0.075, "cells": 119, "mean_from_the_stack_with_no_layer": -0.658}, "r2SCAN": {"vacuum_step_hafnia_less_silica_eV": -0.059, "slab_gap_eV": 1.077, "highest_filled_state_shares": {"Si": 0.05, "O": 0.94, "Hf": 0.0, "Cs": 0.01, "Ce": 0.0}, "lowest_empty_state_shares": {"Si": 0.0, "O": 0.05, "Hf": 0.0, "Cs": 0.0, "Ce": 0.95}, "threshold_shift_V": -1.008, "largest_force_left_eV_per_angstrom": 0.109, "dopants": {"Ce": {"effective_coordination_number": 3.99, "oxygen_bond_angstrom": 2.147, "share_of_its_oxygens_on_Si": 0.56, "share_of_its_oxygens_on_Hf": 0.44}, "Cs": {"effective_coordination_number": 6.42, "oxygen_bond_angstrom": 3.178, "share_of_its_oxygens_on_Si": 0.8, "share_of_its_oxygens_on_Hf": 0.2}}, "Si_O_Si_bridges": 44, "oxygens_on_one_Si": 8, "O_O_bonds": 0}, "structure_from_the_learned_potentials": {"cell_angstrom": [10.5, 10.5, 28.0], "elements": "Si Si Si O O Si O Si O O O O O Si O Si O Si O O O Si O O Si O O O O O Si Si Si O Si Si O Si O O O O Si O Si O O O O O Si Si O O O Si Si O O O Si O O Si O O O O O O O O Hf O O O Hf O O O O O O O O O O O Hf Hf O O O O Hf O Hf Hf Hf Hf Hf O O O O Hf O Hf O Hf Hf O O O O Hf O O Hf O Hf Hf Hf O O Hf Hf O Hf Hf O O O O Hf O O O O O O O O O O O Cs O Cs O O Ce Ce", "tags": "100000100111101010100010000011111100110000011010001111111110111101101000122212212212222111111221112121211212122211211122211221112212212111221221111111111", "positions_angstrom": [[4.434, 5.802, 11.75], [4.351, 6.326, 8.728], [2.448, 8.462, 7.879], [2.838, 4.144, 6.039], [7.627, 9.33, 5.181], [5.653, 1.527, 7.629], [5.047, 0.849, 8.97], [7.677, 0.293, 5.876], [6.146, 0.677, 6.309], [1.283, 3.672, 13.383], [8.668, 5.448, 12.174], [3.897, 6.24, 10.268], [0.921, 10.347, 11.643], [7.079, 5.138, 5.982], [7.643, 4.135, 14.15], [1.261, 4.443, 6.289], [1.925, 3.811, 10.587], [0.442, 7.311, 6.23], [3.618, 10.216, 10.958], [1.574, 8.473, 6.496], [0.241, 3.421, 5.488], [9.214, 2.897, 5.804], [7.571, 3.695, 10.569], [8.537, 1.519, 5.145], [8.112, 7.9, 5.811], [5.745, 7.101, 8.57], [7.882, 7.853, 7.432], [10.353, 6.924, 7.681], [10.001, 3.615, 9.917], [9.69, 8.74, 12.991], [0.289, 7.335, 9.313], [0.418, 8.801, 11.991], [7.534, 5.247, 11.051], [0.713, 5.939, 9.948], [7.291, 6.694, 8.421], [4.309, 4.074, 6.718], [4.191, 7.075, 12.72], [8.347, 5.559, 13.802], [3.362, 9.729, 8.227], [4.557, 2.524, 7.03], [8.149, 4.062, 5.42], [8.451, 0.153, 7.294], [8.473, 1.536, 8.162], [10.179, 8.124, 10.635], [3.612, 0.264, 9.401], [7.405, 5.312, 7.573], [1.481, 8.404, 9.134], [3.285, 7.091, 7.794], [7.002, 2.208, 8.232], [9.685, 7.836, 5.377], [2.94, 7.562, 13.672], [8.893, 2.72, 10.646], [7.909, 6.378, 9.875], [3.697, 4.448, 12.3], [9.175, 2.21, 12.124], [8.486, 8.548, 14.13], [2.25, 0.663, 11.253], [8.822, 1.35, 9.724], [7.4, 9.645, 13.856], [4.376, 4.826, 8.152], [2.336, 3.523, 12.15], [6.038, 5.576, 11.574], [2.667, 1.896, 12.207], [0.836, 4.388, 9.538], [0.984, 4.418, 7.909], [2.287, 1.186, 9.664], [3.462, 8.325, 15.01], [9.368, 2.627, 7.402], [7.681, 8.268, 18.964], [7.318, 6.586, 5.247], [1.026, 5.926, 5.651], [5.529, 4.662, 5.792], [1.36, 9.98, 18.681], [3.782, 6.525, 21.032], [6.269, 1.279, 22.792], [3.782, 10.025, 21.034], [6.635, 3.006, 18.733], [6.311, 6.526, 20.835], [1.064, 6.521, 20.856], [5.18, 4.78, 19.222], [6.268, 4.777, 22.789], [3.47, 1.272, 22.852], [5.117, 1.25, 19.193], [8.709, 8.273, 22.855], [1.024, 4.772, 22.812], [6.269, 8.282, 22.785], [9.038, 3.018, 21.04], [10.423, 10.012, 17.371], [6.506, 9.957, 18.696], [3.905, 8.42, 17.023], [2.699, 10.21, 17.104], [10.389, 4.742, 19.214], [7.62, 1.229, 18.942], [6.311, 10.032, 20.831], [2.321, 6.522, 22.435], [8.119, 3.05, 17.252], [1.328, 6.5, 18.715], [9.061, 4.844, 17.629], [10.156, 1.27, 21.335], [9.064, 1.11, 17.43], [7.562, 10.024, 22.42], [2.475, 8.18, 18.506], [1.065, 10.024, 20.854], [5.153, 10.087, 17.115], [2.551, 6.062, 16.918], [2.32, 3.021, 22.435], [5.225, 3.021, 17.249], [10.153, 4.77, 21.338], [5.142, 8.318, 19.105], [7.562, 6.523, 22.422], [2.32, 10.023, 22.436], [9.038, 10.021, 21.038], [10.5, 8.196, 19.179], [7.896, 9.986, 17.174], [6.313, 3.022, 20.832], [1.262, 3.071, 18.674], [2.736, 3.065, 17.081], [7.639, 4.794, 19.062], [7.561, 3.02, 22.421], [3.469, 8.272, 22.851], [4.9, 4.775, 21.316], [3.968, 4.729, 17.652], [6.497, 6.598, 18.698], [1.066, 3.017, 20.853], [3.784, 3.024, 21.036], [9.147, 8.266, 17.43], [3.855, 1.32, 17.631], [2.249, 6.18, 14.141], [4.899, 8.276, 21.314], [4.901, 1.275, 21.315], [10.378, 1.474, 19.047], [1.025, 8.274, 22.812], [8.708, 4.77, 22.853], [10.495, 6.419, 17.202], [10.154, 8.273, 21.337], [7.928, 6.488, 17.199], [2.408, 1.335, 19.012], [9.308, 8.379, 15.494], [1.025, 1.274, 22.812], [8.711, 1.269, 22.854], [2.478, 4.747, 19.068], [9.039, 6.522, 21.043], [3.468, 4.774, 22.85], [9.309, 1.389, 15.4], [1.797, 8.216, 12.668], [5.034, 6.53, 17.227], [5.95, 1.309, 14.522], [9.746, 5.29, 14.64], [6.984, 9.4, 11.094], [0.172, 3.58, 16.912], [7.763, 7.035, 13.959], [9.528, 2.86, 14.123], [1.258, 5.044, 15.459]]}, "structure_after_r2SCAN": {"cell_angstrom": [10.5, 10.5, 28.0], "elements": "Si Si Si O O Si O Si O O O O O Si O Si O Si O O O Si O O Si O O O O O Si Si Si O Si Si O Si O O O O Si O Si O O O O O Si Si O O O Si Si O O O Si O O Si O O O O O O O O Hf O O O Hf O O O O O O O O O O O Hf Hf O O O O Hf O Hf Hf Hf Hf Hf O O O O Hf O Hf O Hf Hf O O O O Hf O O Hf O Hf Hf Hf O O Hf Hf O Hf Hf O O O O Hf O O O O O O O O O O O Cs O Cs O O Ce Ce", "tags": "100000100111101010100010000011111100110000011010001111111110111101101000122212212212222111111221112121211212122211211122211221112212212111221221111111111", "positions_angstrom": [[4.363, 5.898, 11.746], [4.351, 6.326, 8.728], [2.448, 8.462, 7.879], [2.838, 4.144, 6.039], [7.627, 9.33, 5.181], [5.653, 1.527, 7.629], [5.046, 0.845, 8.961], [7.677, 0.293, 5.876], [6.146, 0.677, 6.309], [1.115, 3.905, 13.275], [8.605, 5.511, 12.19], [3.847, 6.265, 10.244], [0.747, 10.604, 11.363], [7.079, 5.138, 5.982], [7.315, 4.433, 14.074], [1.261, 4.443, 6.289], [1.917, 3.966, 10.532], [0.442, 7.311, 6.23], [3.496, 10.369, 10.933], [1.574, 8.473, 6.496], [0.241, 3.421, 5.488], [9.214, 2.897, 5.804], [7.515, 3.761, 10.533], [8.537, 1.519, 5.145], [8.112, 7.9, 5.811], [5.745, 7.101, 8.57], [7.882, 7.853, 7.432], [10.353, 6.924, 7.681], [9.984, 3.593, 9.927], [9.545, 9.019, 12.753], [0.23, 7.386, 9.279], [0.274, 9.063, 11.759], [7.473, 5.298, 11.058], [0.504, 5.981, 9.967], [7.291, 6.694, 8.421], [4.309, 4.074, 6.718], [4.063, 7.22, 12.624], [8.118, 5.808, 13.764], [3.362, 9.729, 8.227], [4.557, 2.524, 7.03], [8.149, 4.062, 5.42], [8.451, 0.153, 7.294], [8.473, 1.536, 8.162], [10.034, 8.314, 10.434], [3.573, 0.33, 9.354], [7.405, 5.312, 7.573], [1.517, 8.348, 9.151], [3.285, 7.091, 7.794], [7.002, 2.208, 8.232], [9.685, 7.836, 5.377], [2.754, 7.827, 13.439], [8.821, 2.756, 10.639], [7.888, 6.4, 9.879], [3.617, 4.56, 12.337], [9.012, 2.303, 12.144], [8.344, 8.842, 13.896], [2.144, 0.86, 11.122], [8.785, 1.374, 9.732], [7.227, 9.902, 13.598], [4.376, 4.826, 8.152], [2.224, 3.688, 12.114], [5.971, 5.65, 11.571], [2.519, 2.055, 12.141], [0.758, 4.454, 9.524], [0.984, 4.418, 7.909], [2.301, 1.344, 9.521], [3.268, 8.622, 14.747], [9.368, 2.627, 7.402], [7.512, 8.631, 18.691], [7.318, 6.586, 5.247], [1.026, 5.926, 5.651], [5.529, 4.662, 5.792], [1.218, 10.35, 18.382], [3.62, 6.898, 20.716], [6.107, 1.651, 22.475], [3.62, 10.397, 20.717], [6.482, 3.374, 18.413], [6.149, 6.898, 20.518], [0.902, 6.894, 20.539], [5.038, 5.139, 18.904], [6.106, 5.149, 22.472], [3.307, 1.644, 22.536], [4.96, 1.621, 18.862], [8.547, 8.646, 22.538], [0.861, 5.144, 22.495], [6.107, 8.654, 22.468], [8.876, 3.391, 20.723], [10.278, 10.383, 17.091], [6.335, 10.331, 18.39], [3.76, 8.788, 16.766], [2.547, 10.568, 16.804], [10.23, 5.093, 18.876], [7.466, 1.604, 18.672], [6.149, 10.405, 20.514], [2.158, 6.895, 22.118], [7.973, 3.379, 16.909], [1.185, 6.862, 18.43], [8.91, 5.206, 17.258], [9.994, 1.642, 21.018], [8.912, 1.464, 17.214], [7.4, 10.396, 22.103], [2.32, 8.542, 18.213], [0.903, 10.396, 20.537], [5.004, 10.47, 16.782], [2.418, 6.424, 16.601], [2.158, 3.393, 22.118], [5.077, 3.386, 16.922], [9.991, 5.142, 21.021], [4.969, 8.699, 18.757], [7.399, 6.895, 22.105], [2.158, 10.395, 22.119], [8.876, 10.394, 20.721], [10.35, 8.555, 18.868], [7.754, 10.341, 16.917], [6.151, 3.394, 20.515], [1.117, 3.432, 18.388], [2.575, 3.462, 16.743], [7.494, 5.153, 18.693], [7.399, 3.392, 22.104], [3.307, 8.645, 22.534], [4.738, 5.147, 20.999], [3.843, 5.09, 17.338], [6.355, 6.958, 18.385], [0.904, 3.389, 20.536], [3.622, 3.396, 20.719], [8.991, 8.639, 17.177], [3.705, 1.69, 17.302], [1.908, 6.507, 13.821], [4.737, 8.649, 20.997], [4.739, 1.647, 20.998], [10.239, 1.828, 18.78], [0.862, 8.646, 22.495], [8.545, 5.142, 22.536], [10.383, 6.749, 16.907], [9.992, 8.645, 21.02], [7.79, 6.88, 16.897], [2.266, 1.714, 18.684], [9.186, 8.708, 15.238], [0.863, 1.647, 22.495], [8.549, 1.642, 22.537], [2.333, 5.109, 18.746], [8.877, 6.894, 20.726], [3.306, 5.146, 22.533], [9.124, 1.561, 15.161], [1.695, 8.526, 12.378], [4.895, 6.884, 16.917], [5.726, 1.578, 14.097], [9.413, 5.513, 14.744], [6.834, 9.387, 10.924], [0.004, 3.822, 16.616], [7.622, 7.321, 13.717], [9.253, 3.15, 14.086], [1.127, 5.34, 15.265]]}, "run_times": ["melt and quench of 2 cells with the learned potential PET-MAD, 64 runs (153 atoms): 3,071 to 5,132 s each on 4 vCPUs (AMD EPYC, Intel Xeon).", "r²SCAN relaxation, 125 runs (153 atoms): 310 to 4,930 s each on 16 vCPUs (AMD EPYC, Intel Xeon).", "HSE06 single point, 4 runs (153 atoms): 398 to 984 s each on 16 vCPUs (AMD EPYC, Intel Xeon).", "r²SCAN relaxation, with no result as it passed its time limit: 21,604 s on 16 vCPUs (AMD EPYC)."]}